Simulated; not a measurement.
{"formula": "CaZn4", "space_group": "I4/mmm", "property": "electric field gradients and quadrupole couplings", "method": {"name": "r²SCAN", "program": "dft", "known_error": "In our tests on 74 crystals, 83 quadrupole couplings of various elements lay typically 10% from the measured ones, and within 25% four times in five, though small ones can be far off."}, "notes": ["The gradients are for atoms at rest. Vzz is the tensor's principal value of largest size. A coupling is the size of eQVzz/h, for the isotope's tabulated quadrupole moment Q (Stone, IAEA, INDC(NDS)-0833, 2021)."], "caution": "Some of these results are doubtful; see the notes after them.", "values": {"sites": {"Ca": {"Vzz_1e21_V_per_m2": -0.94, "asymmetry": 0.0, "isotope": "43Ca", "quadrupole_coupling_size_MHz": 0.923, "highest_NQR_line_MHz": 0.198}, "Zn": {"Vzz_1e21_V_per_m2": 3.15, "asymmetry": 0.43, "Vzz_axis": "along c", "isotope": "67Zn", "quadrupole_coupling_size_MHz": 9.28, "highest_NQR_line_MHz": 2.69}}}, "structure": {"cell": {"a": 6.14, "c": 4.693}, "sites": [["Ca", "2a", 0, 0, 0], ["Zn", "8j", 0.1983, 0.5, 0]], "relaxed_in": "r²SCAN", "starting_structure": "a calculated one from the Alexandria database"}, "ground_state": {"method": "r²SCAN", "program": "dft", "energy_above_hull_meV_per_atom": 85, "magnetic_order": "none"}, "notes_on_the_results": {"notes": ["At Ca, a coarser mesh of k-points may change the gradient by up to a quarter, or by 0.04 × 10²¹ V/m² where it is small.", "The remaining notes are on the crystal's structure and ground state.", "Another structure of this formula, one from Alexandria in space group I4/mmm too but with its atoms arranged differently, lies 59 meV per atom below the crystal."]}, "run_times": {"this_property": ["r²SCAN single point with electric field gradients (5 atoms, 5,184 k-points): 13 s on 16 vCPUs (Intel Xeon).", "r²SCAN single point with electric field gradients (5 atoms, 14×14×14 k-mesh): 24 s on 4 vCPUs (Intel Xeon).", "Together these used 5.1 vCPU-minutes."]}}